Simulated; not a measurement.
{"formula": "Rb3Y2InS6", "space_group": "C2/m", "property": "Bader charges", "method": {"name": "r²SCAN+rVV10, with Bader's analysis of the density", "program": "our DFT code", "known_error": "In our tests on over 100 crystals, our DFT code's and VASP's mean charges of an element differed by 0.01 e in the median, and by about 0.3 e at most, in perchlorates, where our DFT code's match a calculation with all the electrons."}, "notes": ["A Bader charge is not an oxidation state: in a salt it's usually smaller, and in an alloy it also counts how the atoms share the space.", "Our own script averages the atoms' charges, and gives any maximum of the density on a bond between two like atoms of a non-metal or metalloid to those atoms.", "The remaining notes are on the crystal's structure and ground state.", "The gap in r²SCAN+rVV10 is typically 20 to 30% too narrow, by our tests."], "structure": {"cell": {"a": 6.93, "b": 12.002, "c": 7.958, "beta": 106.9}, "sites": [["Rb", "2a", 0, 0, 0], ["Rb", "4g", 0, 0.3318, 0], ["Y", "4h", 0, 0.1665, 0.5], ["In", "2d", 0, 0.5, 0.5], ["S", "4i", 0.2388, 0, 0.6931], ["S", "8j", 0.2268, 0.3373, 0.6922]], "relaxed_in": "r²SCAN+rVV10", "starting_structure": "a calculated one from the Alexandria database"}, "values": {"mean_charges_e": {"Rb": 0.8, "Y": 2.05, "In": 1.46, "S": -1.32}, "mean_basin_volumes_Å3": {"Rb": 26.9, "Y": 14.6, "In": 15.8, "S": 31.9}}, "ground_state": {"method": "r²SCAN+rVV10", "program": "our DFT code", "energy_above_hull_meV_per_atom": 42, "magnetic_order": "none"}, "run_times": {"this_property": ["Our DFT code, r²SCAN+rVV10 single point with Bader charges (12 atoms, 135 k-points): 11 s on 16 vCPUs (Intel Xeon)."]}}